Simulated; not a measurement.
{"material": "amorphous P₀.₇Al₀.₃O₂.₂ on GaSb", "family": "amorphous insulators on silicon, germanium and other cubic channels", "design": {"channel": "GaSb", "host": "P", "guest": "Al", "share": 0.3, "nitrogen": 0}, "what": "one periodic stack of amorphous P₀.₇Al₀.₃O₂.₂ and GaSb(001), with two interfaces", "formula": "Al16Ga48O131P38Sb40", "method": "A stack is periodic, with two abrupt interfaces on GaSb(001), and has no native oxide, interlayer, hydrogen or fixed charge. Both of the channel's faces end in Ga. The insulator has just enough extra anions to take the electrons of the faces' cut bonds. The insulator was melted and quenched between the faces by the learned potential PET-MAD, with every mass set to 25 u, under restraints that keep the channel whole, its back bonds free of anions, the anions apart and the film unpolarised. Then r²SCAN relaxed it for up to about eight steps at one k-point, with the channel's inner planes held, and lined up the two sides by the potentials at their atoms. The insulator's edges are medians over 6 cells of the glass alone, which PET-MAD quenched and r²SCAN relaxed. They are from PBE0 with 1/ε∞ of exact exchange, in one snapshot of PET-MAD's zero-point and 300 K vibrations. The channel's edges are HSE06's at r²SCAN's lattice, with the valence edge raised as spin–orbit coupling raises r²SCAN's. The code is our DFT code, but for the channel's lattice and spin–orbit shift and the glass's ε∞, which are VASP's.", "check_against_measurements": {"summary": "This method failed its check, against internal photoemission from one group on 12 channels and photoemission from seven groups on silicon. Between channels, a change in the insulator's conduction edge over the channel's valence edge was 0.68 eV off (root mean square), where 0.5 was allowed and predicting no change gives 0.70. A change of insulator was 0.69 eV off for electrons, against 0.64, and 0.87 for holes, against 0.92. Without silica, both were about twice as far off as predicting no change. Against internal photoemission, the conduction edges of insulators other than silica lay 0.5 eV too low on silicon, on average, and 0.5 eV too high on germanium. Barriers for holes were 0.7 eV too high on average, and Al₂O₃'s and HfO₂'s on silicon 0.9 to 2.3 eV too high. Nine of the alloy channels weren't compared, SiGe among them. The channel's gap, which the barrier for electrons subtracts, is unchecked, as are the density, the permittivity and the bonds.", "properties": {}}, "caveats": ["The potential feels no long-range field, and it sets where the ions near the interface end up, and so the interface's dipole. Melting eight pairs again in r²SCAN moved their mean barriers by up to 0.7 eV, and the standard errors leave that out.", "A stack has a gap if r²SCAN gives it over 0.3 eV at its one k-point. The others are averaged in, and the mean is unsound if they are the majority.", "By our own rule, a cell is partly crystallised if its cations' strongest Bragg peak is over half a perfect crystal's. Glassy ones have 0.15 to 0.4 of it, and some lie between.", "The hybrid's gaps of these glasses can miss those of real films by about 2 eV either way. Silica's is 9.9 eV against a measured 8.9 (Afanas'ev and Stesmans, 2000)."], "this_stack": {"electron_barrier_ev": 4.935, "hole_barrier_ev": 3.692, "r2scan_gap_at_one_k_point_ev": 0.052}, "mean_of_all_stacks": {"electron_barrier_ev": 4.07, "hole_barrier_ev": 4.557, "percent_with_a_gap": 50.0}, "partly_crystallised": false, "strongest_bragg_peak_of_the_cations": 0.186, "mean_atom_of_the_channel_faces": {"bonds_to_insulator_anions": 2.312, "bonds_to_insulator_cations": 0.188, "bonds_along_the_face": 0.0, "share_with_under_four_bonds": 0.062}, "largest_force_left_ev_angstrom": 0.218, "quench_ps": 13.8, "structure_from_learned_potential": {"lattice_angstrom": [[12.272, 0.0, 0.0], [0.0, 12.272, 0.0], [0.0, 0.0, 40.034]], "sites_fractional": [["Ga", 0.0172, 0.0195, 0.3822], ["Ga", 0.1851, 0.2126, 0.4203], ["Ga", 0.9706, 0.4789, 0.3776], ["Ga", 0.2711, 0.7705, 0.3764], ["Ga", 0.4772, 0.001, 0.372], ["Ga", 0.7832, 0.2857, 0.3787], ["Ga", 0.5591, 0.5283, 0.3749], ["Ga", 0.6756, 0.757, 0.3987], ["Sb", 0.1349, 0.3666, 0.3487], ["Sb", 0.3495, 0.1521, 0.3479], ["Sb", 0.1276, 0.8825, 0.342], ["Sb", 0.3857, 0.6216, 0.3444], ["Sb", 0.6362, 0.3725, 0.3381], ["Sb", 0.8824, 0.1322, 0.3438], ["Sb", 0.6299, 0.8738, 0.344], ["Sb", 0.863, 0.6386, 0.3464], ["Ga", 0.0099, 0.2599, 0.307], ["Ga", 0.2571, 0.0099, 0.3068], ["Ga", 0.9973, 0.7456, 0.3078], ["Ga", 0.2448, 0.493, 0.3081], ["Ga", 0.4917, 0.2436, 0.307], ["Ga", 0.7568, 0.0041, 0.3071], ["Ga", 0.5036, 0.7513, 0.3058], ["Ga", 0.7623, 0.5117, 0.3051], ["Sb", 0.125, 0.125, 0.2682], ["Sb", 0.375, 0.375, 0.2682], ["Sb", 0.125, 0.625, 0.2682], ["Sb", 0.375, 0.875, 0.2682], ["Sb", 0.625, 0.125, 0.2682], ["Sb", 0.875, 0.375, 0.2682], ["Sb", 0.625, 0.625, 0.2682], ["Sb", 0.875, 0.875, 0.2682], ["Ga", 0.0, 0.0, 0.2299], ["Ga", 0.25, 0.25, 0.2299], ["Ga", 0.0, 0.5, 0.2299], ["Ga", 0.25, 0.75, 0.2299], ["Ga", 0.5, 0.0, 0.2299], ["Ga", 0.75, 0.25, 0.2299], ["Ga", 0.5, 0.5, 0.2299], ["Ga", 0.75, 0.75, 0.2299], ["Sb", 0.125, 0.375, 0.1916], ["Sb", 0.375, 0.125, 0.1916], ["Sb", 0.125, 0.875, 0.1916], ["Sb", 0.375, 0.625, 0.1916], ["Sb", 0.625, 0.375, 0.1916], ["Sb", 0.875, 0.125, 0.1916], ["Sb", 0.625, 0.875, 0.1916], ["Sb", 0.875, 0.625, 0.1916], ["Ga", 0.0, 0.25, 0.1533], ["Ga", 0.25, 0.0, 0.1533], ["Ga", 0.0, 0.75, 0.1533], ["Ga", 0.25, 0.5, 0.1533], ["Ga", 0.5, 0.25, 0.1533], ["Ga", 0.75, 0.0, 0.1533], ["Ga", 0.5, 0.75, 0.1533], ["Ga", 0.75, 0.5, 0.1533], ["Sb", 0.125, 0.125, 0.115], ["Sb", 0.375, 0.375, 0.115], ["Sb", 0.125, 0.625, 0.115], ["Sb", 0.375, 0.875, 0.115], ["Sb", 0.625, 0.125, 0.115], ["Sb", 0.875, 0.375, 0.115], ["Sb", 0.625, 0.625, 0.115], ["Sb", 0.875, 0.875, 0.115], ["Ga", 0.9979, 0.0036, 0.0746], ["Ga", 0.2547, 0.2476, 0.0774], ["Ga", 0.9914, 0.5087, 0.0774], ["Ga", 0.249, 0.7591, 0.0734], ["Ga", 0.5013, 0.9991, 0.0747], ["Ga", 0.7512, 0.249, 0.0759], ["Ga", 0.4978, 0.5023, 0.0762], ["Ga", 0.752, 0.7511, 0.0782], ["Sb", 0.1197, 0.3772, 0.0452], ["Sb", 0.3804, 0.1349, 0.0383], ["Sb", 0.1317, 0.8959, 0.0341], ["Sb", 0.391, 0.6413, 0.0359], ["Sb", 0.6075, 0.3586, 0.0414], ["Sb", 0.8735, 0.1266, 0.0341], ["Sb", 0.6225, 0.8571, 0.0401], ["Sb", 0.8748, 0.6365, 0.0371], ["Ga", 0.0318, 0.2393, 0.0028], ["Ga", 0.244, 0.0436, 0.9922], ["Ga", 0.9853, 0.7895, 0.9981], ["Ga", 0.2564, 0.4959, 0.0115], ["Ga", 0.542, 0.1994, 0.9906], ["Ga", 0.7642, 0.9602, 0.0013], ["Ga", 0.5169, 0.6987, 0.9809], ["Ga", 0.7228, 0.5067, 0.011], ["Al", 0.6658, 0.5438, 0.4453], ["O", 0.8174, 0.778, 0.8566], ["O", 0.4367, 0.4405, 0.9441], ["O", 0.5055, 0.987, 0.8638], ["O", 0.3961, 0.1266, 0.5511], ["O", 0.3443, 0.3806, 0.9961], ["P", 0.6243, 0.6471, 0.7717], ["P", 0.0951, 0.4746, 0.5834], ["P", 0.7284, 0.0932, 0.6184], ["P", 0.097, 0.4086, 0.8694], ["O", 0.7975, 0.5127, 0.4601], ["O", 0.3511, 0.6038, 0.8907], ["O", 0.6862, 0.2363, 0.4126], ["O", 0.0328, 0.5555, 0.4149], ["O", 0.6041, 0.4156, 0.4318], ["O", 0.1226, 0.9895, 0.5483], ["O", 0.5666, 0.6524, 0.5487], ["O", 0.8625, 0.8072, 0.9171], ["P", 0.83, 0.4823, 0.4964], ["O", 0.6271, 0.6887, 0.6906], ["O", 0.4371, 0.242, 0.9593], ["O", 0.3224, 0.1999, 0.6186], ["O", 0.8044, 0.7698, 0.7126], ["Al", 0.2167, 0.3779, 0.4693], ["Al", 0.0019, 0.6372, 0.5325], ["O", 0.6529, 0.6032, 0.4033], ["O", 0.1865, 0.2247, 0.5625], ["O", 0.4262, 0.7052, 0.5909], ["O", 0.6231, 0.7622, 0.7493], ["O", 0.9367, 0.7619, 0.5397], ["O", 0.1122, 0.6391, 0.6451], ["O", 0.9243, 0.181, 0.4723], ["O", 0.291, 0.7051, 0.4809], ["P", 0.2272, 0.6909, 0.6509], ["O", 0.5067, 0.2398, 0.4399], ["P", 0.2285, 0.6131, 0.8855], ["O", 0.2382, 0.0082, 0.9462], ["Al", 0.4827, 0.6633, 0.893], ["O", 0.3745, 0.9348, 0.9929], ["P", 0.3759, 0.0754, 0.5176], ["P", 0.9044, 0.7776, 0.8825], ["P", 0.6905, 0.0101, 0.9155], ["O", 0.5477, 0.7847, 0.4223], ["Al", 0.4314, 0.6024, 0.6203], ["O", 0.821, 0.9221, 0.521], ["P", 0.0658, 0.5196, 0.6565], ["P", 0.8201, 0.8054, 0.539], ["O", 0.7356, 0.5096, 0.5201], ["O", 0.7102, 0.6016, 0.7426], ["Al", 0.6636, 0.853, 0.5995], ["O", 0.4018, 0.8669, 0.4579], ["O", 0.5106, 0.9878, 0.4179], ["O", 0.2133, 0.5206, 0.4715], ["O", 0.7744, 0.2203, 0.5384], ["O", 0.9989, 0.0526, 0.86], ["O", 0.0969, 0.6813, 0.4603], ["O", 0.2393, 0.7929, 0.6281], ["O", 0.9372, 0.85, 0.4645], ["O", 0.0274, 0.5223, 0.9459], ["O", 0.9459, 0.5402, 0.6606], ["O", 0.0018, 0.7578, 0.4105], ["O", 0.409, 0.7685, 0.5322], ["O", 0.8324, 0.3022, 0.9333], ["P", 0.3507, 0.4632, 0.564], ["O", 0.1867, 0.6856, 0.8599], ["P", 0.3701, 0.349, 0.9596], ["P", 0.4763, 0.9497, 0.9718], ["O", 0.8188, 0.0844, 0.5859], ["O", 0.1529, 0.1699, 0.9827], ["O", 0.8073, 0.5703, 0.8511], ["O", 0.7801, 0.825, 0.5744], ["O", 0.1351, 0.4656, 0.6806], ["O", 0.6537, 0.4086, 0.9363], ["O", 0.3525, 0.3208, 0.4749], ["O", 0.5514, 0.591, 0.6427], ["O", 0.1881, 0.5821, 0.9801], ["O", 0.9979, 0.4875, 0.8567], ["Al", 0.6502, 0.6267, 0.5145], ["O", 0.7681, 0.1491, 0.6475], ["P", 0.8167, 0.4614, 0.655], ["O", 0.2178, 0.4763, 0.5777], ["O", 0.033, 0.5717, 0.5713], ["O", 0.6331, 0.9173, 0.4917], ["O", 0.2089, 0.8943, 0.497], ["O", 0.7554, 0.5949, 0.6502], ["P", 0.9087, 0.8379, 0.4294], ["P", 0.6249, 0.2953, 0.4401], ["P", 0.2249, 0.0593, 0.9119], ["O", 0.4172, 0.8449, 0.6592], ["O", 0.1917, 0.684, 0.4058], ["O", 0.3595, 0.5327, 0.5346], ["Al", 0.5615, 0.5107, 0.947], ["O", 0.6796, 0.2405, 0.9716], ["O", 0.5993, 0.6148, 0.4749], ["O", 0.1248, 0.2269, 0.4674], ["P", 0.7324, 0.1346, 0.5614], ["O", 0.6012, 0.6283, 0.8733], ["O", 0.202, 0.3553, 0.4258], ["P", 0.3987, 0.2182, 0.4599], ["P", 0.2995, 0.8646, 0.6616], ["O", 0.0063, 0.85, 0.8742], ["O", 0.6199, 0.8244, 0.8438], ["O", 0.448, 0.9735, 0.9357], ["O", 0.1677, 0.9713, 0.8887], ["O", 0.6913, 0.6679, 0.8027], ["P", 0.7384, 0.3384, 0.955], ["O", 0.6722, 0.0421, 0.5417], ["O", 0.1786, 0.6464, 0.9221], ["O", 0.5448, 0.8434, 0.9716], ["P", 0.7052, 0.7141, 0.722], ["Al", 0.6981, 0.6855, 0.8464], ["P", 0.6499, 0.6584, 0.653], ["P", 0.3836, 0.1762, 0.6531], ["O", 0.8, 0.7785, 0.4225], ["O", 0.7961, 0.4149, 0.981], ["O", 0.4659, 0.804, 0.886], ["O", 0.3326, 0.0939, 0.8956], ["O", 0.6151, 0.5745, 0.9846], ["O", 0.0534, 0.3545, 0.9019], ["O", 0.5561, 0.8429, 0.5709], ["O", 0.3782, 0.8653, 0.3949], ["Al", 0.4675, 0.0539, 0.9009], ["O", 0.0677, 0.0448, 0.4892], ["O", 0.8009, 0.0226, 0.9], ["O", 0.1506, 0.1579, 0.9124], ["O", 0.9553, 0.6598, 0.8853], ["P", 0.0357, 0.1677, 0.486], ["O", 0.2428, 0.7535, 0.6842], ["Al", 0.1425, 0.2556, 0.9436], ["O", 0.0323, 0.2163, 0.5233], ["O", 0.6543, 0.1674, 0.5906], ["O", 0.2408, 0.9656, 0.668], ["P", 0.488, 0.743, 0.5601], ["O", 0.1877, 0.49, 0.8835], ["O", 0.1142, 0.1002, 0.4045], ["P", 0.1189, 0.2945, 0.5401], ["O", 0.8698, 0.4854, 0.9053], ["O", 0.5207, 0.5908, 0.7739], ["O", 0.1712, 0.3627, 0.5135], ["Al", 0.8725, 0.9368, 0.9359], ["P", 0.7164, 0.9866, 0.5063], ["O", 0.3242, 0.1558, 0.437], ["O", 0.55, 0.0444, 0.9851], ["O", 0.6051, 0.0998, 0.9123], ["O", 0.9158, 0.9386, 0.4064], ["O", 0.6771, 0.9811, 0.6185], ["O", 0.2638, 0.3331, 0.9405], ["Al", 0.3467, 0.8317, 0.4978], ["O", 0.5003, 0.1579, 0.6467], ["O", 0.86, 0.362, 0.4978], ["O", 0.4074, 0.9603, 0.5152], ["Al", 0.3241, 0.2194, 0.5766], ["O", 0.8258, 0.4191, 0.6206], ["O", 0.7493, 0.7319, 0.5182], ["O", 0.8896, 0.8944, 0.98], ["P", 0.1603, 0.9925, 0.514], ["O", 0.4397, 0.1438, 0.4897], ["O", 1.0, 0.982, 0.922], ["O", 0.3641, 0.3412, 0.5584], ["O", 0.6576, 0.7612, 0.6323], ["O", 0.7319, 0.9824, 0.9524], ["Al", 0.7984, 0.2285, 0.4934], ["O", 0.1365, 0.643, 0.518], ["O", 0.047, 0.7187, 0.962], ["O", 0.0483, 0.3714, 0.5634], ["P", 0.899, 0.5466, 0.8741], ["P", 0.0356, 0.9756, 0.8849], ["O", 0.137, 0.3401, 0.8428], ["O", 0.0743, 0.4518, 0.6203], ["P", 0.1933, 0.6342, 0.4845], ["O", 0.6367, 0.9002, 0.9028], ["O", 0.6757, 0.2797, 0.4739], ["O", 0.312, 0.6041, 0.6446], ["O", 0.4126, 0.4861, 0.5961], ["P", 0.0811, 0.6656, 0.4221], ["O", 0.7582, 0.0842, 0.4875], ["O", 0.5103, 0.6415, 0.9368], ["P", 0.4624, 0.8741, 0.4258], ["O", 0.9319, 0.5483, 0.5063], ["O", 0.0243, 0.3126, 0.9622], ["P", 0.1066, 0.6128, 0.9527], ["Al", 0.9516, 0.398, 0.9322], ["O", 0.8743, 0.3838, 0.3956], ["P", 0.5548, 0.8748, 0.8708], ["O", 0.2522, 0.0905, 0.5077]]}, "structure_after_r2scan": {"lattice_angstrom": [[12.272, 0.0, 0.0], [0.0, 12.272, 0.0], [0.0, 0.0, 40.034]], "sites_fractional": [["Ga", 0.0083, 0.0152, 0.3818], ["Ga", 0.1518, 0.1969, 0.431], ["Ga", 0.9655, 0.4695, 0.3833], ["Ga", 0.2645, 0.7688, 0.3779], ["Ga", 0.4669, 0.9963, 0.3748], ["Ga", 0.773, 0.2822, 0.3802], ["Ga", 0.5509, 0.5273, 0.3781], ["Ga", 0.6586, 0.7575, 0.4045], ["Sb", 0.1268, 0.3689, 0.348], ["Sb", 0.3485, 0.1496, 0.3476], ["Sb", 0.1248, 0.8818, 0.3429], ["Sb", 0.3812, 0.6213, 0.3465], ["Sb", 0.6307, 0.3757, 0.3402], ["Sb", 0.8747, 0.1307, 0.3451], ["Sb", 0.6245, 0.8698, 0.3469], ["Sb", 0.8696, 0.6275, 0.346], ["Ga", 0.0037, 0.2538, 0.3073], ["Ga", 0.2543, 0.007, 0.3067], ["Ga", 0.9982, 0.7461, 0.3076], ["Ga", 0.2458, 0.4939, 0.3083], ["Ga", 0.4918, 0.2435, 0.307], ["Ga", 0.7521, 0.0014, 0.308], ["Ga", 0.5007, 0.7488, 0.3068], ["Ga", 0.7577, 0.5078, 0.3052], ["Sb", 0.125, 0.125, 0.2682], ["Sb", 0.375, 0.375, 0.2682], ["Sb", 0.125, 0.625, 0.2682], ["Sb", 0.375, 0.875, 0.2682], ["Sb", 0.625, 0.125, 0.2682], ["Sb", 0.875, 0.375, 0.2682], ["Sb", 0.625, 0.625, 0.2682], ["Sb", 0.875, 0.875, 0.2682], ["Ga", 0.0, 0.0, 0.2299], ["Ga", 0.25, 0.25, 0.2299], ["Ga", 0.0, 0.5, 0.2299], ["Ga", 0.25, 0.75, 0.2299], ["Ga", 0.5, 0.0, 0.2299], ["Ga", 0.75, 0.25, 0.2299], ["Ga", 0.5, 0.5, 0.2299], ["Ga", 0.75, 0.75, 0.2299], ["Sb", 0.125, 0.375, 0.1916], ["Sb", 0.375, 0.125, 0.1916], ["Sb", 0.125, 0.875, 0.1916], ["Sb", 0.375, 0.625, 0.1916], ["Sb", 0.625, 0.375, 0.1916], ["Sb", 0.875, 0.125, 0.1916], ["Sb", 0.625, 0.875, 0.1916], ["Sb", 0.875, 0.625, 0.1916], ["Ga", 0.0, 0.25, 0.1533], ["Ga", 0.25, 0.0, 0.1533], ["Ga", 0.0, 0.75, 0.1533], ["Ga", 0.25, 0.5, 0.1533], ["Ga", 0.5, 0.25, 0.1533], ["Ga", 0.75, 0.0, 0.1533], ["Ga", 0.5, 0.75, 0.1533], ["Ga", 0.75, 0.5, 0.1533], ["Sb", 0.125, 0.125, 0.115], ["Sb", 0.375, 0.375, 0.115], ["Sb", 0.125, 0.625, 0.115], ["Sb", 0.375, 0.875, 0.115], ["Sb", 0.625, 0.125, 0.115], ["Sb", 0.875, 0.375, 0.115], ["Sb", 0.625, 0.625, 0.115], ["Sb", 0.875, 0.875, 0.115], ["Ga", 0.9978, 0.0007, 0.0749], ["Ga", 0.2532, 0.2502, 0.078], ["Ga", 0.9926, 0.506, 0.0771], ["Ga", 0.2492, 0.757, 0.0734], ["Ga", 0.4951, 0.0042, 0.0759], ["Ga", 0.751, 0.2474, 0.0756], ["Ga", 0.499, 0.4991, 0.0766], ["Ga", 0.7547, 0.7443, 0.0779], ["Sb", 0.1179, 0.3723, 0.0439], ["Sb", 0.3736, 0.1307, 0.0378], ["Sb", 0.1257, 0.8872, 0.0342], ["Sb", 0.3871, 0.6323, 0.036], ["Sb", 0.604, 0.3534, 0.041], ["Sb", 0.8707, 0.1181, 0.0341], ["Sb", 0.6237, 0.8641, 0.0427], ["Sb", 0.8695, 0.6261, 0.0356], ["Ga", 0.0343, 0.2225, 0.0044], ["Ga", 0.2323, 0.0238, 0.9908], ["Ga", 0.9817, 0.7742, 0.9985], ["Ga", 0.2567, 0.4853, 0.0098], ["Ga", 0.5318, 0.1836, 0.9902], ["Ga", 0.7639, 0.9516, 0.0006], ["Ga", 0.5032, 0.6773, 0.98], ["Ga", 0.7188, 0.4962, 0.0082], ["Al", 0.6498, 0.5352, 0.4491], ["O", 0.8015, 0.75, 0.8586], ["O", 0.4322, 0.4191, 0.9412], ["O", 0.4959, 0.9604, 0.8636], ["O", 0.3921, 0.1383, 0.5535], ["O", 0.3446, 0.3693, 0.9948], ["P", 0.6172, 0.6382, 0.7735], ["P", 0.0767, 0.4721, 0.5862], ["P", 0.6934, 0.0848, 0.6216], ["P", 0.0816, 0.3786, 0.8711], ["O", 0.781, 0.4993, 0.4637], ["O", 0.3316, 0.5817, 0.8895], ["O", 0.6724, 0.2317, 0.4136], ["O", 0.0262, 0.5526, 0.4182], ["O", 0.5882, 0.4098, 0.4329], ["O", 0.1556, 0.9843, 0.5661], ["O", 0.5529, 0.6348, 0.5549], ["O", 0.8584, 0.778, 0.9183], ["P", 0.8141, 0.466, 0.4998], ["O", 0.6266, 0.6737, 0.6932], ["O", 0.4265, 0.2229, 0.9586], ["O", 0.3321, 0.1913, 0.623], ["O", 0.8239, 0.6944, 0.712], ["Al", 0.2111, 0.3859, 0.4746], ["Al", 0.9845, 0.6285, 0.5338], ["O", 0.6388, 0.6032, 0.4081], ["O", 0.1848, 0.2326, 0.5684], ["O", 0.3945, 0.712, 0.5884], ["O", 0.6566, 0.747, 0.7512], ["O", 0.9202, 0.7553, 0.5383], ["O", 0.0553, 0.6287, 0.6538], ["O", 0.8969, 0.1389, 0.49], ["O", 0.277, 0.7116, 0.4842], ["P", 0.1716, 0.6776, 0.6534], ["O", 0.4906, 0.2326, 0.4404], ["P", 0.2098, 0.5877, 0.8824], ["O", 0.2254, 0.9828, 0.9454], ["Al", 0.4622, 0.6399, 0.8928], ["O", 0.3639, 0.9251, 0.994], ["P", 0.3648, 0.0785, 0.5219], ["P", 0.8941, 0.7519, 0.8827], ["P", 0.6793, 0.9795, 0.9153], ["O", 0.5327, 0.7887, 0.4285], ["Al", 0.3889, 0.64, 0.6267], ["O", 0.7965, 0.912, 0.5209], ["P", 0.021, 0.4994, 0.6595], ["P", 0.8028, 0.7971, 0.54], ["O", 0.7219, 0.4949, 0.5241], ["O", 0.6845, 0.5667, 0.7445], ["Al", 0.6576, 0.8412, 0.602], ["O", 0.38, 0.8781, 0.4605], ["O", 0.4982, 0.9913, 0.4208], ["O", 0.2076, 0.5259, 0.4747], ["O", 0.7288, 0.211, 0.5411], ["O", 0.9852, 0.0312, 0.8596], ["O", 0.0862, 0.6829, 0.4622], ["O", 0.1787, 0.7794, 0.6293], ["O", 0.9314, 0.8636, 0.4634], ["O", 0.0193, 0.5046, 0.9525], ["O", 0.8979, 0.5104, 0.6615], ["O", 0.9898, 0.7534, 0.4121], ["O", 0.4226, 0.7629, 0.5291], ["O", 0.8245, 0.2802, 0.9333], ["P", 0.3374, 0.4732, 0.5717], ["O", 0.1695, 0.6567, 0.8558], ["P", 0.3633, 0.3325, 0.9582], ["P", 0.4672, 0.9328, 0.973], ["O", 0.7863, 0.0827, 0.589], ["O", 0.1511, 0.1539, 0.9821], ["O", 0.7905, 0.5398, 0.855], ["O", 0.7732, 0.8193, 0.5764], ["O", 0.0857, 0.4465, 0.6847], ["O", 0.6469, 0.391, 0.9355], ["O", 0.3455, 0.3264, 0.475], ["O", 0.5132, 0.6074, 0.6473], ["O", 0.203, 0.5642, 0.974], ["O", 0.9795, 0.4537, 0.859], ["Al", 0.6331, 0.6105, 0.5194], ["O", 0.7293, 0.1489, 0.6496], ["P", 0.7811, 0.4444, 0.6462], ["O", 0.1987, 0.4722, 0.5836], ["O", 0.0159, 0.5702, 0.5738], ["O", 0.6067, 0.897, 0.4943], ["O", 0.2026, 0.8846, 0.5107], ["O", 0.7142, 0.5656, 0.6463], ["P", 0.8981, 0.8385, 0.4293], ["P", 0.6094, 0.2891, 0.4409], ["P", 0.2132, 0.0367, 0.9114], ["O", 0.3756, 0.7786, 0.6493], ["O", 0.1814, 0.6833, 0.4073], ["O", 0.3369, 0.5335, 0.5402], ["Al", 0.5542, 0.4951, 0.944], ["O", 0.6707, 0.2275, 0.9727], ["O", 0.5818, 0.5983, 0.4799], ["O", 0.0925, 0.1622, 0.4731], ["P", 0.6962, 0.1211, 0.5641], ["O", 0.5848, 0.5996, 0.8761], ["O", 0.1548, 0.3394, 0.438], ["P", 0.3833, 0.2179, 0.4615], ["P", 0.2694, 0.8355, 0.6571], ["O", 0.992, 0.8277, 0.8731], ["O", 0.6053, 0.7926, 0.844], ["O", 0.4401, 0.9467, 0.9364], ["O", 0.155, 0.9508, 0.8876], ["O", 0.6854, 0.6336, 0.8049], ["P", 0.7308, 0.3211, 0.9543], ["O", 0.646, 0.0222, 0.5447], ["O", 0.1513, 0.6222, 0.9175], ["O", 0.5337, 0.8253, 0.9766], ["P", 0.714, 0.6738, 0.7234], ["Al", 0.6837, 0.6551, 0.8488], ["P", 0.6254, 0.6492, 0.6547], ["P", 0.3893, 0.1477, 0.656], ["O", 0.7893, 0.7762, 0.4255], ["O", 0.7931, 0.4009, 0.9789], ["O", 0.4493, 0.7799, 0.8855], ["O", 0.3227, 0.0673, 0.8955], ["O", 0.6102, 0.5613, 0.9813], ["O", 0.0471, 0.3366, 0.9067], ["O", 0.5505, 0.8284, 0.5742], ["O", 0.3696, 0.8668, 0.3973], ["Al", 0.4572, 0.0266, 0.9009], ["O", 0.0459, 0.0153, 0.5127], ["O", 0.7898, 0.9899, 0.8996], ["O", 0.1422, 0.1375, 0.9125], ["O", 0.9479, 0.635, 0.8835], ["P", 0.0133, 0.1306, 0.4992], ["O", 0.2061, 0.7484, 0.6845], ["Al", 0.1305, 0.2424, 0.9415], ["O", 0.0246, 0.2057, 0.5318], ["O", 0.6134, 0.1473, 0.5928], ["O", 0.2571, 0.9506, 0.6635], ["P", 0.4782, 0.734, 0.5615], ["O", 0.1757, 0.4625, 0.8801], ["O", 0.1059, 0.1039, 0.4008], ["P", 0.1111, 0.2891, 0.5444], ["O", 0.8641, 0.4716, 0.9101], ["O", 0.5006, 0.6202, 0.7749], ["O", 0.1604, 0.347, 0.5151], ["Al", 0.8629, 0.9108, 0.9355], ["P", 0.6858, 0.9725, 0.5081], ["O", 0.3031, 0.1568, 0.4403], ["O", 0.5417, 0.0281, 0.9848], ["O", 0.5956, 0.0705, 0.9121], ["O", 0.9014, 0.9305, 0.4031], ["O", 0.6619, 0.9661, 0.6228], ["O", 0.2544, 0.3175, 0.9406], ["Al", 0.3403, 0.8345, 0.5017], ["O", 0.495, 0.0965, 0.6479], ["O", 0.8411, 0.3444, 0.5005], ["O", 0.4009, 0.9642, 0.5201], ["Al", 0.3236, 0.225, 0.5819], ["O", 0.8046, 0.418, 0.6109], ["O", 0.729, 0.7189, 0.5222], ["O", 0.8851, 0.8789, 0.98], ["P", 0.161, 0.9817, 0.5299], ["O", 0.4203, 0.1452, 0.492], ["O", 0.9891, 0.9584, 0.9213], ["O", 0.3633, 0.352, 0.5685], ["O", 0.6537, 0.7515, 0.6356], ["O", 0.7205, 0.9528, 0.9522], ["Al", 0.7702, 0.2135, 0.4979], ["O", 0.1192, 0.6413, 0.52], ["O", 0.0536, 0.7026, 0.9642], ["O", 0.0356, 0.37, 0.565], ["P", 0.8869, 0.5213, 0.8765], ["P", 0.0228, 0.9537, 0.8841], ["O", 0.1127, 0.2993, 0.8464], ["O", 0.0443, 0.4471, 0.6226], ["P", 0.1812, 0.6388, 0.4873], ["O", 0.624, 0.8696, 0.9028], ["O", 0.6573, 0.2742, 0.475], ["O", 0.255, 0.5938, 0.6441], ["O", 0.3888, 0.5114, 0.6036], ["P", 0.072, 0.6649, 0.424], ["O", 0.7136, 0.0744, 0.4891], ["O", 0.4889, 0.6235, 0.9367], ["P", 0.4479, 0.8794, 0.4297], ["O", 0.9176, 0.5312, 0.5096], ["O", 0.0159, 0.2925, 0.9644], ["P", 0.1035, 0.5941, 0.9528], ["Al", 0.9409, 0.3822, 0.9372], ["O", 0.8677, 0.3746, 0.3991], ["P", 0.5416, 0.8471, 0.8707], ["O", 0.2381, 0.0846, 0.5154]]}, "definitions": "The barrier for holes is the channel's valence edge less the insulator's, and that for electrons is the insulator's conduction edge less the channel's. By our own rule, the glass's valence edge passes over one filled level for every 20 anions, which in oxides usually puts it 0.2 to 0.7 eV under the highest, and with nitrogen can put it further. Its conduction edge passes over up to as many empty levels that are spread over fewer than ten atoms.", "run_times": ["r²SCAN and HSE06 on the channel's crystal in our DFT code (8 atoms): 64 s on 16 vCPUs (AMD EPYC).", "melt, quench and vibrations of the glass with PET-MAD, 6 runs (115 atoms): 2,138 to 3,183 s each on 4 vCPUs (AMD EPYC).", "r²SCAN relaxation of the glass in our DFT code, 6 runs (115 atoms): 130 to 1,609 s each on 16 vCPUs (AMD EPYC, Intel Xeon).", "levels of the glass in our DFT code, once with HSE06 and twice with dielectric-dependent PBE0, 6 runs (115 atoms): 221 to 770 s each on 16 vCPUs (AMD EPYC, Intel Xeon).", "melt and quench of the insulator on the channel with PET-MAD, 10 runs (273 atoms): 757 to 1,792 s each on 16 vCPUs (AMD EPYC, Intel Xeon).", "r²SCAN relaxation of the stack in our DFT code, 10 runs (273 atoms): 435 to 1,713 s each on 16 vCPUs (AMD EPYC, Intel Xeon)."]}